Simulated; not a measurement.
{"formula": "KHgI", "space_group": "P4/nmm", "property": "refractive index and optical absorption", "method": {"name": "r²SCAN+rVV10 by independent particles, moved to HSE06's gap, without excitons, local fields, phonons or spin–orbit coupling", "program": "dft", "known_error": "In our tests on 54 crystals with direct gaps over 1.2 eV, it missed the refractive index measured below the gap by 3% on average, while Abbe numbers were about a quarter too high, and absorption near the edge was often only half the measured."}, "notes": ["If p, d or f levels of Hg and I form a band edge, spin–orbit coupling mixes them, which can brighten a weak or forbidden transition, though not one that parity forbids, and can shrink the spread between polarisations.", "The onsets share the error of HSE06's gap. In our tests on 150 semiconductors to which it gave 1 to 4 eV, HSE06 missed the measured gap by 0.3 eV on average, and was up to about 1 eV too narrow in ionic ones.", "The remaining notes are on the crystal's structure and ground state.", "With spin–orbit coupling a gap in r²SCAN+rVV10 is usually too narrow, so it needn't be nearer the real one than the gap without."], "caution": "Some of these results are doubtful; see the notes after them.", "values": {"refractive_index_at_long_wavelengths": 2.26, "electronic_permittivity": 5.11, "refractive_index_at_589_nm": 2.56, "refractive_index_at_589_nm_by_polarisation": {"across c": 2.67, "along c": 2.32}, "birefringence_at_long_wavelengths": 0.152, "birefringence_at_589_nm": 0.346, "abbe_number": null, "onset_of_direct_absorption_at_1_per_μm_eV": 2.58, "onset_above_band_gap_eV": 1.58, "onset_of_direct_absorption_at_10_per_μm_eV": 2.66, "direct_absorption_at_589_nm_per_μm": 0, "efficiency_of_an_ideal_solar_cell_0.5_μm_thick_by_direct_absorption_percent": 3.2}, "structure": {"origin_choice": 2, "cell": {"a": 4.843, "c": 9.531}, "sites": [["K", "2c", 0.25, 0.25, 0.3087], ["Hg", "2a", 0.75, 0.25, 0], ["I", "2c", 0.25, 0.25, 0.676]], "relaxed_in": "r²SCAN+rVV10", "starting_structure": "a calculated one from the Alexandria database"}, "ground_state": {"method": "r²SCAN+rVV10", "program": "dft", "energy_above_hull_meV_per_atom": 103, "magnetic_order": "none"}, "notes_on_the_results": {"notes": ["The least direct gap is 1.98 eV, as in HSE06. The band gap in HSE06 is 1.01 eV, and without phonons nothing is absorbed between the two.", "The transition across r²SCAN+rVV10's least direct gap, at Z, is forbidden or nearly so: its Kane energy 2|p|²/m is under 0.01 eV. The first transition at that point whose mean Kane energy is 1 eV or more lies 1.01 eV higher.", "Direct absorption that is under 1 per μm, but can still matter in a thick piece, begins at the least direct gap of 1.98 eV.", "Some polarisation reaches 1 per μm at 2.58 eV, and at 2.66 eV all of them do, a spread of 0.08 eV. By axis, it is first reached at 2.58 eV across c and 2.66 eV along c.", "Up to 9 eV, the mean ε₂, smoothed by 0.1 eV, has peaks of 6.9 at 3.0 eV, 7.1 at 5.0 eV and 4.0 at 8.3 eV.", "The mean index rises by 0.5398 from 656 to 486 nm, for an Abbe number of 2.9, which doesn't count, since the crystal absorbs at or near those wavelengths.", "Sunlight (AM1.5G) offers 47.9 mA/cm² above the band gap of 1.01 eV, of which a film 500 nm thick on a mirror, with no reflection at its front, absorbs 5.4 by direct transitions. With only the radiative loss of a perfect absorber with that gap, a film's efficiency would be 3.2%. With so indirect a gap a real film also absorbs with a phonon's help, as silicon does, and could be far more efficient.", "Spin–orbit coupling, which is left out, narrows the least direct gap by 0.07 eV, and may move the onsets by as much.", "The remaining notes are on the crystal's structure and ground state.", "The crystal's relaxation began in space group P2_1/m with 6 atoms in the primitive cell, and ended within 0.03 Å of the higher symmetry of space group P4/nmm.", "The crystal's strongest bonds, judged by their lengths, formed layers before its relaxation, and now form a three-dimensional network.", "At its size, the gap in r²SCAN+rVV10 is typically 20 to 40% too narrow, by our tests, and can be under half the real one."]}, "run_times": {"this_property": ["HSE06 single point with band energies (6 atoms, 64 k-points, bands at 1 k-point): 23 s on 16 vCPUs (Intel Xeon).", "r²SCAN+rVV10 single point with independent-particle optics (6 atoms, 64 k-points, 85 bands, k·p interpolation between the k-points): 48 s on 4 vCPUs (Intel Xeon).", "r²SCAN+rVV10 single point with independent-particle optics (6 atoms, 64 k-points, 1 k-point for the optics, 14 empty bands): 25 s on 4 vCPUs (Intel Xeon).", "Together these used 11 vCPU-minutes."]}}